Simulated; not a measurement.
{"material": "amorphous Si₆₃Zn₁₉Ti₁₈ oxide", "nominal_atomic_percent": {"O": 64.41, "Si": 22.42, "Ti": 6.41, "Zn": 6.76}, "how_its_cells_were_made": "The learned potential PET-MAD-S 1.6 cooled 6 melts of about 100 atoms (starting temperature 3800 to 4200 K) at 84 to 91 K/ps, with its pressure corrected to DFT's, to 45% of their starting temperature, and then to 300 K in a few ps. VASP, in r²SCAN+rVV10 without spin, then relaxed each glass's atoms and volume at 0 K. Springs kept the hot anions from pairing. So fast a quench leaves more disorder than a real glass has, and the composition may really crystallise or unmix.", "cell": "Number 4 of 6. One cell's values scatter about the glass's.", "atoms_in_the_cell": {"O": 63, "Si": 22, "Ti": 6, "Zn": 7}, "structure": {"method": "A learned potential's quench, last relaxed in r²SCAN+rVV10 by our DFT code.", "cubic_cell_side_angstrom": 11.269, "positions_angstrom": {"O": [[6.54, 5.09, 7.26], [10.2, 8.04, 10.46], [10.39, 7.41, 7.64], [4.84, 0.9, 9.65], [10.55, 2.31, 6.29], [9.82, 2.96, 8.84], [8.12, 9.31, 5.26], [6.43, 2.53, 4.85], [1.43, 8.91, 10.97], [6.08, 1.62, 7.29], [10.92, 10.69, 5.17], [3.35, 7.91, 1.17], [1.74, 1.5, 5.9], [9.7, 4.6, 2.2], [5.01, 4.17, 0.24], [6.12, 6.1, 1.69], [1.55, 3.65, 7.58], [5.53, 3.8, 2.84], [4.99, 7.7, 3.45], [3.9, 8.39, 5.68], [8.98, 3.1, 0.1], [3.26, 10.97, 4.1], [0.62, 5.81, 9.03], [10.12, 8.47, 3.8], [6.36, 10.07, 9.69], [7.66, 7.61, 3.25], [5.06, 5.94, 5.34], [7.99, 0.63, 5.65], [5.78, 0.03, 0.66], [11.22, 0.29, 0.18], [1.07, 6.21, 6.39], [8.81, 6.75, 5.36], [5.83, 10.5, 5.13], [7.49, 4.05, 9.48], [1.29, 0.8, 2.56], [2.89, 10.41, 1.5], [1.22, 9.53, 3.35], [10.19, 4.84, 7.04], [8.5, 10.4, 0.21], [1.18, 2.97, 10.24], [3.57, 5.4, 2.01], [6.35, 8.74, 1.4], [8.22, 3.06, 6.74], [7.89, 2.69, 2.51], [5.52, 5.77, 9.5], [3.61, 3.93, 9.23], [7.7, 4.68, 4.21], [7.52, 10.83, 3.17], [2.08, 4.09, 5.08], [3.89, 10.97, 7.11], [0.19, 5.54, 3.98], [1.21, 6.3, 0.96], [10.36, 10.71, 2.5], [10.4, 2.09, 2.01], [2.66, 6.54, 4.33], [3.93, 9.77, 10.56], [3.87, 2.86, 6.58], [3.25, 6.0, 10.73], [0.06, 0.36, 8.15], [7.94, 6.66, 8.93], [8.9, 9.73, 8.65], [7.98, 1.37, 9.66], [2.64, 1.63, 8.59]], "Si": [[4.36, 4.94, 10.23], [5.08, 4.84, 1.71], [4.13, 7.11, 4.71], [1.49, 5.6, 4.95], [6.25, 7.52, 2.45], [2.18, 3.14, 9.03], [7.38, 10.67, 4.78], [11.26, 6.01, 7.58], [8.69, 8.06, 4.43], [11.14, 0.69, 1.77], [8.52, 2.87, 9.85], [2.83, 6.4, 0.97], [9.22, 3.14, 1.69], [2.86, 9.25, 0.38], [5.14, 10.84, 10.48], [6.91, 3.42, 3.59], [2.22, 10.76, 2.91], [6.93, 5.41, 8.8], [10.96, 9.87, 3.78], [2.26, 2.98, 6.26], [7.18, 1.94, 6.19], [9.74, 3.3, 7.25]], "Ti": [[9.26, 7.95, 8.91], [4.13, 10.19, 5.51], [7.11, 10.37, 1.45], [4.32, 1.25, 7.92], [7.98, 10.81, 9.76], [0.16, 0.72, 6.44]], "Zn": [[0.11, 5.37, 2.05], [9.55, 5.24, 4.23], [0.41, 1.3, 9.76], [4.93, 4.37, 6.48], [7.08, 5.91, 5.62], [0.72, 7.09, 10.38], [10.87, 9.7, 11.13]]}}, "density": {"method": "The volume that VASP's r²SCAN+rVV10 gave after the learned potential's quench.", "known_error": "It was 4% from the measured density (root mean square) in 45 oxide glasses and dense films.", "g_per_cm3": 2.75}, "thermal_conductivity": {"method": "Calculated by the harmonic theory of Allen and Feldman, in r²SCAN+rVV10 without spin, by our plane-wave PAW DFT code. That relaxed the cell's atoms again at its volume, to 0.003 eV/Å, and found its force constants by perturbation theory, at 500 eV and Γ. They were interpolated to 4×4×4 wavevectors, with the long-ranged forces of the Born charges. A mode's diffusivity sums its couplings to the others by the heat flux, and we gave that sum's delta function a Gaussian's standard deviation of 1.4 meV, which is four spacings of the lower half of the modes. The modes have Bose–Einstein statistics, and the structure is frozen at every temperature. Anharmonicity, the long free paths of sound waves, any electrons' heat and a film's interfaces are left out.", "known_error": "It usually reads low, and it failed its check on films. For about 55 bulk oxide glasses at room temperature, it gave a median 0.8 of the measured value, and 0.65 to 1.1 for eight in ten. About a quarter of those were measured as diffusivities, which we multiplied by our own heat capacities. For 19 oxide and nitride films the median was 0.8 too, but that range was 0.5 to 1.6, and it predicted the changes between one laboratory's films no better than assuming none. In–Zn and In–Ga–Zn oxides read 0.45 to 0.75, and no oxide of Hf or Zr could be checked. Other temperatures are nearly unchecked, and the cold values can be much lower still, as Si₃N₄'s was at 100 K.", "at_300_k_w_per_m_k": 0.782, "along_x_y_and_z_at_300_k_w_per_m_k": [0.834, 0.786, 0.727], "by_temperature_w_per_m_k": {"100 K": 0.436, "150 K": 0.571, "200 K": 0.664, "250 K": 0.731, "300 K": 0.782, "400 K": 0.853, "500 K": 0.899, "600 K": 0.928}}, "dielectric_response": {"method": "Perturbation theory in r²SCAN+rVV10 by our DFT code, on a shifted 2×2×2 mesh, with the ions' part from the harmonic modes at Γ. One soft mode can dominate that part in a cell.", "known_error": "These weren't themselves checked against measurements. In 356 oxide cells both constants were a median 2% above those of a method in VASP, whose static constant erred by about 25% against measured oxides. That one was 1.6 to 1.8 times too high for five of nine films with much La or Zr, and only 0.4 to 0.6 of the four highest measured constants, those of Nb₂O₅, SrTa₂O₆, LaLuO₃ and a bismuth borate.", "electronic_dielectric_constant": 2.61, "static_dielectric_constant": 5.94, "mean_born_charges_e": {"O": -1.77, "Si": 3.39, "Ti": 3.82, "Zn": 2.0}}, "run_times": ["r²SCAN+rVV10 relaxation, perturbation theory with a field and Allen–Feldman sums in our DFT code (98 atoms): 477 s on 16 vCPUs (AMD EPYC)."]}